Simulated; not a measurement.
{"formula": "V4SbTe8", "space_group": "F-43m", "property": "relaxed structure and formation energy", "method": {"name": "r²SCAN+rVV10", "program": "dft"}, "notes": ["A learned potential took the relaxation's first steps, and DFT finished it. No distortion of lower symmetry was looked for, except any that an order of spins or orbitals brings, so the crystal may be unstable against one.", "The values with spin–orbit coupling rest on a further run, with no atom moved and the spins started along c. All the others leave it out.", "The hull is built from a list of measured and predicted phases of these elements, in the same method. Most of those were relaxed by a learned potential and then loosely by DFT, which in a few left the potential's cell as it was.", "In our tests the cohesive energies of 22 transition metals missed by 0.4 eV per atom on average, and a compound carries its elements' errors in proportion.", "The states at the Fermi level are averaged over about 0.1 eV.", "A label such as Te1 counts that element's sites, in the structure's order.", "The formation energy is relative to bcc V, rhombohedral Sb and trigonal Te.", "Our list of phases has no other structure of this formula, so none was compared.", "r²SCAN+rVV10 can give a metal moments that are too large, or that the real one lacks, and can choose the wrong order."], "structure": {"cell": {"a": 11.331}, "sites": [["V", "16e", 0.3917, 0.3917, 0.3917], ["Sb", "4a", 0, 0, 0], ["Te", "16e", 0.1443, 0.1443, 0.1443], ["Te", "16e", 0.6277, 0.6277, 0.6277]], "relaxed_in": "r²SCAN+rVV10", "before_relaxation": {"source": "a calculated one from the Alexandria database", "space_group": "F-43m", "cell": {"a": 11.407}, "sites": [["V", "16e", 0.3924, 0.3924, 0.3924], ["Sb", "4a", 0, 0, 0], ["Te", "16e", 0.1455, 0.1455, 0.1455], ["Te", "16e", 0.6272, 0.6272, 0.6272]]}}, "values": {"formation_energy_eV_per_atom": -0.421, "energy_above_hull_meV_per_atom": 83, "cohesive_energy_eV_per_atom": 3.7, "band_gap_eV": 0.0, "states_at_fermi_level_per_eV_per_atom": 0.73, "unenhanced_sommerfeld_coefficient_mJ_per_K2_per_mol_of_atoms": 1.73, "density_g_per_cm3": 6.15, "volume_Å3_per_atom": 27.98, "magnetic_order": "ferromagnetic", "kind_of_order_is_decided_in_this_method": true, "net_moment_μB_per_formula_unit": 7.91, "formation_energy_with_spin_orbit_eV_per_atom": -0.416, "band_gap_with_spin_orbit_eV": 0.0, "states_at_fermi_level_with_spin_orbit_per_eV_per_atom": 0.72, "dimensions_of_bonding": 3, "is_polar": false, "nearest_neighbours_Å": {"V–Te": 2.69, "Sb–Te": 2.83}, "neighbours": {"V": "6 Te (3 at 2.69 and 3 at 2.86 Å) [VTe₆ octahedron, angles 73 to 99°]", "Sb": "4 Te at 2.83 Å [SbTe₄ tetrahedron]", "Te1": "1 Sb at 2.83 Å and 3 V at 2.86 Å", "Te2": "3 V at 2.69 Å"}, "shortest_distances_of_other_pairs_Å": {"V–V": 3.47}, "lowest_mixture_of_other_formulas": [{"formula": "VTe2", "space_group": "Pa-3", "share_of_atoms": 0.923, "formation_energy_eV_per_atom": -0.547, "structure_is_by_analogy": true}, {"formula": "Sb", "share_of_atoms": 0.077}], "energy_above_that_mixture_meV_per_atom": 83}, "notes_on_the_results": {"notes": ["Through its 6 Te, V shares edges with 6 V, and corners with 3 Sb. Through its 4 Te, Sb shares corners with 12 V."], "on_the_method": {"known_error": "On compounds with a large volume per atom in our tests, it missed measured formation enthalpies by 0.06 eV per atom and volumes by 1.7% on average. Its competing phases and elements may have used any of our builds. Put on one zero, their energies agreed within 0.13 meV per atom in nine of ten, but about one magnetic run in fifty ended in another state."}}, "run_times": {"relaxation_and_ground_state": ["The learned potential PET-OMat, first guess at the structure, which DFT may not use (13 atoms): 11 s on 4 vCPUs (AMD EPYC).", "r²SCAN+rVV10 single point, 9 runs (13 atoms): from 17 s (3×3×3 k-mesh, spin-polarised) to 56 s (4×4×4 k-mesh, spin-polarised, light settings) on 4 vCPUs (Intel Xeon), summing to 4.6 min.", "r²SCAN+rVV10 single point, 11 runs (spin-polarised): from 10 s (13 atoms, 4×4×4 k-mesh, light settings) to 28 s (26 atoms, 108 k-points) on 16 vCPUs, summing to 2.9 min.", "r²SCAN+rVV10 relaxation, 3 runs (spin-polarised): from 20 s (13 atoms, 5×5×5 k-mesh, 5 steps) to 66 s (26 atoms, 64 k-points, 7 steps) on 16 vCPUs, summing to 2.3 min.", "r²SCAN+rVV10 single point with band energies (13 atoms, 6×6×6 k-mesh, bands at 29 k-points, spin-polarised): 18 s on 16 vCPUs (Intel Xeon).", "r²SCAN+rVV10 single point with density of states (13 atoms, 4×4×4 k-mesh, 8×8×8 k-mesh for the density of states, spin-polarised): 18 s on 16 vCPUs (AMD EPYC).", "r²SCAN+rVV10+SOC single point with density of states (13 atoms, 4×4×4 k-mesh, 8×8×8 k-mesh for the density of states): 63 s on 16 vCPUs (AMD EPYC).", "Together these used 2.1 vCPU-hours."]}}